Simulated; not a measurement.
{"formula": "BiCuF5", "space_group": "C2/c", "property": "effective masses", "method": {"name": "r²SCAN without spin–orbit coupling or phonons, as the bare bands' conductivity masses, averaged over each edge's carriers at 300 K", "program": "The DFT code and BoltzTraP2 26.3.1", "known_error": "We have no test on magnets or on bands as narrow as its electrons' and holes', whose masses depend strongly on the functional, and whose real carriers often hop as small polarons."}, "notes": ["A carrier's mass is the harmonic mean over directions.", "The distance to the next band is the least at one k-point, among the states within 0.1 eV of the edge.", "Spin–orbit coupling on its heavy atoms can change the masses markedly.", "The moments are held in their order, which a real crystal may have lost at 300 K. Another order, even of nearly the same energy, can halve or double a heavy mass.", "The remaining notes are on the crystal's structure and ground state.", "r²SCAN can choose the wrong magnetic order, or give one to a crystal that really has none."], "caution": "Some of these results are doubtful; see the notes after them.", "values": {"electron_mass_mₑ": 4.6, "electron_masses_by_direction_mₑ": {"at 4° from the normal to the bc plane": 1.9, "at 4° from c": 11, "along b": 23}, "electron_density_of_states_mass_mₑ": 10, "effective_density_of_conduction_states_at_300_K_per_cm3": 8.1e+20, "distance_to_the_next_conduction_band_of_its_spin_eV": 0.0, "hole_mass_mₑ": 6.9, "hole_masses_by_direction_mₑ": {"along b": 3.2, "at 10° from the normal to the bc plane": 13, "at 10° from c": 21}, "hole_density_of_states_mass_mₑ": 9.9, "effective_density_of_valence_states_at_300_K_per_cm3": 7.8e+20, "distance_to_the_next_valence_band_of_its_spin_eV": 0.0}, "structure": {"cell": {"a": 8.967, "b": 7.137, "c": 7.422, "beta": 114.39}, "sites": [["Bi", "4e", 0, 0.4433, 0.25], ["Cu", "4a", 0, 0, 0], ["F", "4e", 0, 0.0879, 0.25], ["F", "8f", 0.0063, 0.321, 0.949], ["F", "8f", 0.2289, 0.0183, 0.6192]], "relaxed_in": "r²SCAN", "starting_structure": "a calculated one from the Alexandria database"}, "ground_state": {"method": "r²SCAN", "program": "dft", "energy_above_hull_meV_per_atom": 55, "magnetic_order": "antiferromagnetic"}, "notes_on_the_results": {"notes": ["HSE06 puts a band edge in another valley, so the masses may differ from these.", "The gap of these bands, 1.49 eV, is well under HSE06's, 4.51, but HSE06 can overstate the gaps of such compounds, so either may be the nearer.", "The magnetic cell is twice as large as the crystal's primitive cell. That folds the bands, so the next band can be the same one, brought from another wavevector.", "The remaining notes are on the crystal's structure and ground state.", "Without a U, the gap in r²SCAN of a compound with moments on an open d shell can be several times too narrow."]}, "run_times": {"this_property": ["r²SCAN single point with band energies, 6 runs (28 atoms, 96 k-points, spin-polarised): from 24 s (bands at 2 k-points) to 1.7 min (bands at 320 k-points) on 16 vCPUs (AMD EPYC), summing to 7.0 min.", "BoltzTraP2, band interpolation and Boltzmann transport (28 atoms, 8 bands, 531 irreducible k-points): 5 s on 4 vCPUs (AMD EPYC).", "Together these used 1.9 vCPU-hours."]}}